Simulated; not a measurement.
{"formula": "Ba3Ir4Ge4", "space_group": "I-43m", "property": "orbital make-up of the electronic states", "method": {"name": "r²SCAN, with Löwdin's projections of the states", "program": "our DFT code", "known_error": "In our tests on 61 crystals, our DFT code and VASP agreed within 0.05 eV on a centre and 1 point on a share nine times in ten, but another choice of orbitals often changes a share by 10 to 60% of itself, and typically moves a centre by 0.1 eV, or by 0.3 for an early metal's d and 0.7 for a metal's p."}, "notes": ["Our DFT code projects the states on free atoms' orbitals, made orthogonal by Löwdin's method, and our own script averages over energy, so counts and shares are approximate.", "A shell's centre is the mean energy of the middle 80% of its filled states, over all its element's atoms, and its marks are the means around their 10% and 90% points. Its count includes its share of the bonds, so a formally empty shell has one too.", "Energies are from the Fermi level, and states are counted down to −12 eV, or −17 for Ba 5p, Ge 4s and Ge 4p. A shell may have gaps between its marks, so its centre is a mean and needn't be a level. Weight in a distant band can pull a mark far out, and the centre too.", "Densities of states are of both spins, and are converged to about 5%, except beside narrow peaks and in dips. Those at the Fermi level are averaged over about 0.1 eV, so beside a steep edge they take in its tail.", "The rest of the states lies in shells that aren't named, such as most elements' outer s, or in no orbital, as between the atoms. Most metals' empty p shells aren't projected on, so their neighbours' counts and shares take in part of that weight.", "The empty d shell of Ba is projected on for the shares, and not for the counts.", "The d shell of Ba is wide enough to take in part of the neighbours' states, so its weight at the Fermi level can be too high.", "These states are calculated without spin–orbit coupling, which would split Ba 5p and Ir 5d."], "values": {"filled_shells": {"Ba 5p": {"electrons_per_atom": 5.9, "centre_eV": -13.34, "lower_mark_eV": -13.8, "upper_mark_eV": -11.6}, "Ir 5d": {"electrons_per_atom": 8.2, "centre_eV": -2.7, "lower_mark_eV": -5.0, "upper_mark_eV": -1.0}, "Ge 4s": {"electrons_per_atom": 1.6, "centre_eV": -8.76, "lower_mark_eV": -10.4, "upper_mark_eV": -3.9}, "Ge 4p": {"electrons_per_atom": 3.1, "centre_eV": -3.06, "lower_mark_eV": -6.4, "upper_mark_eV": -0.5}}, "states_at_the_fermi_level_per_eV_per_atom": 0.57, "mean_states_per_eV_per_atom_in_ranges_from_the_fermi_level": {"−1.5 to 0 eV": 0.62, "−0.3 to 0 eV": 0.73, "0 to 0.3 eV": 0.35, "0 to 1.5 eV": 0.35}, "shares_at_the_fermi_level_percent": {"Ir 5d": 39, "Ge 4p": 27, "Ba 5d": 21, "Ge 4s": 4, "the rest": 10}, "states_at_the_fermi_level_per_eV_per_atom_of_its_element": {"Ba 5d": 0.44, "Ir 5d": 0.61, "Ge 4s": 0.064, "Ge 4p": 0.42}}, "structure": {"cell": {"a": 7.864}, "sites": [["Ba", "6b", 0, 0.5, 0.5], ["Ir", "8c", 0.1296, 0.1296, 0.1296], ["Ge", "8c", 0.3122, 0.3122, 0.3122]], "relaxed_in": "r²SCAN", "starting_structure": "a calculated one, made by putting other elements into a structure from the Materials Project or the Crystallography Open Database and relaxing it with the learned potential PET-OMat"}, "ground_state": {"method": "r²SCAN", "program": "our DFT code", "energy_above_hull_meV_per_atom": 80, "magnetic_order": "none"}, "notes_on_the_results": {"notes": ["Within 1.5 eV of the Fermi level the density of states, per eV and atom and averaged over about 0.1 eV, is highest (1.24) at the lower end of that range. Within 1.5 eV of the Fermi level it is lowest (0.006) at +0.90 eV."]}, "run_times": {"this_property": ["Our DFT code, r²SCAN single point with density of states, 2 runs (11 atoms, 7×7×7 k-mesh, 12×12×12 k-mesh for the density of states): 42 to 44 s each on 16 vCPUs (Intel Xeon).", "Of these, the runs added for the analysis of the shells (methods run: r²SCAN) used 11 vCPU-minutes.", "Of these, the runs added for the analysis of the Fermi level (methods run: r²SCAN) used 12 vCPU-minutes.", "A calculation may also rest on runs that weren't added for it."]}}